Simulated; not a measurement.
{"formula": "CaFe4Sb12", "space_group": "Im-3", "property": "relaxed structure and ground state", "method": {"name": "optB86b-vdW", "program": "VASP 6.6.1", "in_general": "The crystal is relaxed with density functional theory in VASP, a plane-wave PAW code, using optB86b-vdW, a nonlocal van der Waals functional, with spin. DFT starts from a learned potential's guess (PET-MAD or PET-OMat) where that lies near the starting structure, and from the starting structure too where the guess goes far. A few collinear magnetic orders are tried wherever a moment survives, and the relaxation keeps the starting symmetry unless such an order lowers it. All this is at 0 K, for perfectly ordered crystals, without zero-point energy, spin–orbit coupling or a Hubbard U. VASP gives the energies, forces and stresses, and our own optimiser moves the atoms and the cell, with the stress corrected for the finite cutoff.", "caveats": ["This functional's exchange is a GGA's, which makes a magnetic insulator's gap far too narrow, or closes it. In our test rev-vdW-DF2 gave NiCl₂ 1.0 eV, where HSE06 gave 4.2."]}, "notes": ["This functional's exchange is a GGA's, which makes a magnetic insulator's gap far too narrow, or closes it. In our test rev-vdW-DF2 gave NiCl₂ 1.0 eV, where HSE06 gave 4.2."], "values": {"volume_Å3_per_atom": 22.47, "density_g_per_cm3": 7.5, "band_gap_eV": 0.0, "magnetic_order": "ferromagnetic", "net_spin_moment_μB_per_formula_unit": 1.97, "largest_atomic_spin_moment_μB": 0.58}, "structure": {"cell": {"a": 9.142}, "sites": [["Ca", "2a", 0, 0, 0], ["Fe", "8c", 0.25, 0.25, 0.25], ["Sb", "24g", 0, 0.1615, 0.3342]], "relaxed_in": "optB86b-vdW", "starting_structure": "a calculated one from the Materials Project", "before_relaxation": {"space_group": "Im-3", "cell": {"a": 9.159}, "sites": [["Ca", "2a", 0, 0, 0], ["Fe", "8c", 0.25, 0.25, 0.25], ["Sb", "24g", 0, 0.1606, 0.3349]]}}, "notes_on_the_results": {"notes": ["Relaxed CaFe₄Sb₁₂: space group Im-3, 17 atoms in the primitive cell, 22.47 Å³ per atom, 7.50 g/cm³", "Neighbours: Ca has 12 Sb at 3.39 Å [distorted icosahedron]. Fe has 6 Sb at 2.54 Å [octahedron, angles 85 to 95°]. Sb has 2 Fe at 2.54 Å (128° apart), 2 Sb at 2.95 and 3.03 Å and 1 Ca at 3.39 Å. The shortest Ca–Fe distance is 3.96 Å.", "Elemental Fe couldn't be calculated in optB86b-vdW, so there is no formation energy.", "Magnetism: ferromagnetic, with a net moment of 1.97 μB per formula unit (μ₀M = 0.060 T). The moments within atomic spheres, whose radii are about 0.4 of each atom's shortest bond and so grow with it, are Ca −0.04, Fe 0.58 μB.", "This is the lowest state found from ten collinear starts. On the structure relaxed from parallel spins, rougher runs with fewer k-points give the states these energies in meV per Fe, by the share of Fe–Fe pairs that are opposed: parallel, 0; 1/3 at 4.57 Å and 2/3 at 6.46 Å, +8.3; all at 4.57 Å and none at 6.46 Å, +14.0; 1/3 at 4.57 Å and half at 6.46 Å, +16.4. With each relaxed and with the full k-points, the best other state lies 8.6 meV per Fe higher. The list leaves out further states, from +17.7 up.", "Band gap (optB86b-vdW): none, so it is a metal. The density of states at the Fermi level, averaged over about 0.1 eV, is 0.82 per eV per atom. Its spin polarisation is 98%, in favour of the minority spin. It isn't a half-metal: the majority spin has a gap of 0.29 eV, but the Fermi level lies 0.21 eV below it."]}, "run_times": {"this_calculation": ["VASP, optB86b-vdW single point, 16 runs: from 81 s (17 atoms, 4×4×4 k-mesh, light settings) to 2.0 h (34 atoms, 108 k-points, spin-polarised) on 32 vCPUs, summing to 7.7 h.", "The learned potential PET-OMat, finite-difference Hessian to precondition DFT's relaxation, 5 runs: from 9 s (17 atoms) to 19 s (34 atoms) on 4 vCPUs (AMD EPYC), summing to 67 s.", "VASP, optB86b-vdW relaxation, 5 runs (spin-polarised): from 7.0 min (17 atoms, 4×4×4 k-mesh, 3 steps) to 7.8 h (34 atoms, 30 k-points, 6 steps) on 32 vCPUs, summing to 18 h.", "VASP, optB86b-vdW single point with band energies (17 atoms, 6×6×6 k-mesh, bands at 34 k-points, spin-polarised): 13 min on 32 vCPUs (AMD EPYC).", "Together these used 820 vCPU-hours."]}}